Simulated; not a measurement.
{"title": "the first reaction of F₂ near the Si–Ge back bond of (*Ge)(*GeF)(*Si)SiF, on Si₀.₅Ge₀.₅(100)-(2×1), with one F on each dimer atom, at site 2", "sort": "an etchant's first reaction at a bond", "process": "chemical etching, by neutral molecules or atoms in a vacuum, with no ions, light or solvent", "equation": "the surface + F₂(g) → F (on a further Ge46 and a further Ge54) + F (on its neighbour Ge41), with the surface's Ge46–Ge54 parted", "notation": "A star marks an atom that is bound to the rest of the solid, a dot a dangling bond, and (g) one molecule or atom in the gas.", "surface": "Si₀.₅Ge₀.₅(100)-(2×1), with one F on each dimer atom. It was made from the H-ended face, with F in place of each H.", "molecules": ["F₂, fluorine"], "method": {"slab": "The slab was cut from the bulk crystal, with 7 atomic layers and an H-capped back. The lowest 2 layers and their H are held. For this record DFT relaxed all but the 32 held atoms of the slab's 80 (Ge₂₈Si₂₈H₁₆F₈), in a periodic cell of 11.07 by 11.07 Å at 90° (1.22 nm²) that is 25 Å high. The cell's sides and the held atoms' places were set beforehand, with our DFT code, another plane-wave PAW code.", "dft": "Plane-wave PAW DFT in VASP 6.6.1, with a cutoff of 500 eV, a 2×2 mesh of k-points shifted from Γ by 0.5 and 0.5 of a step, Gaussian smearing of 0.01 eV and a dipole correction. Each gas is one molecule in a box, at the same cutoff. The PAW datasets are VASP's F_GW_new, Ge_GW, Ge_d, H_GW and Si, whose projectors are applied in real space on slabs. Of an element's two, the one with the d shell as valence is for its atoms in the bonds that the search named, those that leave, those bound to N, O or F before the step, and a gas's. Structures were converged on r²SCAN+rVV10's own forces, to 0.03 eV/Å unless a doubt says otherwise, by our optimiser, in which a learned potential only chooses the next point. Each energy is then a single point from a fresh start, with its total moment held at a whole number. Where a closed shell on a slab had orbitals that polarise easily, or a narrow gap, a start with opposed moments was tried too, and a triplet if that won, if the gap was narrow or, in r²SCAN+rVV10, if one atom had filled and empty levels close together. A molecule with a small gap was tried at other total moments. Other methods began from r²SCAN+rVV10's moments, and on a slab kept an open shell's total. The lowest state is given, and that search can miss a lower one. The values in HSE06-D3(BJ), rev-vdW-DF2 and RPBE are such single points on r²SCAN+rVV10's structures, and not those methods' own minima or saddles. RPBE has no dispersion term, so can put a state that dispersion binds, as it does a large adsorbed molecule, far too high. Short launches in RPBE start each run, seed its spins, and print the charges of r²SCAN+rVV10's orbitals, which they then hold still. Their energies and forces, of which VASP can warn, aren't used. HSE06's exact exchange is on VASP's coarser grid (PRECFOCK = Fast), which by an estimate puts about 1% of such cases off by 0.02 to 0.05 eV, or over 10% of a small value.", "search": "Paths were searched with the potential PET-MAD (PET-MAD-S 1.6, learned from r²SCAN without spin), with D3(BJ) added. From 3 choices of reacting atoms it relaxed 80 poses with the bonds half made, tried to climb from 16 of them to saddles, and drove the bonds from 10 other starts, and found 10 paths, repeats included. The choices were of these sorts: end on; side on. 3 of the lowest paths were then tried in DFT. The record gives one that runs downhill from the gas if there is one, and otherwise the lowest, preferring those without side reactions. Each saddle has a negative curvature in DFT, and was followed down on both sides. A lower path, or another reaction altogether, may exist. Any barrier between the gas and the path's start wasn't searched for in DFT. Beside those counts, a second search from 40 new starts, with another learned potential, offered DFT no further path. Paths that begin after some other reaction were refused.", "zero_point_terms": "They are harmonic, from the vibrations of 10 atoms at and around the reacting bonds, with all the others held. DFT's are from central differences of 0.03 Å, which soften the turning of an X–H, so that a free H₂'s or HF's reads up to about 200i cm⁻¹. "}, "known_errors": ["Where 17 saddles from the same search were set against experiments, mostly for small molecules on silicon and metals, r²SCAN+rVV10's energy from the gas was off by 0.38 eV on average (70% of their mean size), and too low in 16. Against seven measured activation energies of eliminations from silanes, halodisilanes and germanes in the gas, r²SCAN+rVV10 with zero-point terms was off by 0.18 eV on average (8%), and missed our mark on the changes between like reactions (0.28 eV off, or about 100% of their mean size). On those molecules ωB97M-V (7%) and CCSD(T) (5%) met our marks. The highest step of one atom's removal didn't predict the measured activation energies of eight whole etches of Si and SiO₂, and missed our mark. Three of those, all by halogens or their atoms, had a stage for which no path to a stable product was found, and the other five were off by 0.8 eV on average (about 80%). These checks, and any counts of repeated searches, are from calculations in our DFT code, another code. The quickest 26 of 28 steps that were searched afresh in both codes had the same sort of outcome, though in one a search found only a part of the path. Their r²SCAN+rVV10 barriers and other energies differed by a mean 0.018 eV (under 2%), and by at most 0.05 eV but for two reaction energies (0.13 and 0.28 eV), whose searches probably found different products. The other 2 weren't compared.", "In a random 44 steps with a whole barrier, a harder search from another seed moved that by a mean 0.04 eV (3%), and lowered no highest saddle by over 0.05 eV, but in two it found only a barrier 0.3 or 0.5 eV (5 or 48%) higher. Of eight with a partial or stray path, it lowered one by 1.05 eV (75% of those barriers' mean). Of 11 with no barrier, it gave a saddle in one. ", "Energies are electronic ones, extrapolated to no smearing, with no zero-point, thermal or entropy terms and no spin–orbit coupling. They hold for this slab and coverage, and the slab's size wasn't varied for this case.", "Only this bond was searched, so the etchant may react more easily at another. "], "doubts": ["The alloy is one random arrangement, with each layer half Ge and every dimer Si–Ge, whereas Ge gathers at a real face.", "Some of these results are doubtful; see the notes after them."], "reacting_bonds": {"mechanism_searched": "A search for the cleavage of just this bond found no path from the whole etchant and surface. So this one asked only for one F–F bond's parting beside it, and the equation tells what followed.", "how_the_search_began": "side on", "bonds_to_break": ["F81–F82"], "pairs_that_the_search_drew_together": ["Si49–F81", "Ge41–F82"], "bonds_free_to_break_or_stay": ["Si49–Ge41"]}, "outcome": "One saddle was found on the path.", "values": [{"quantity": "barrier", "definition": "The energy of the saddle less that of the path's start.", "eV": {"r²SCAN+rVV10": 0.05, "HSE06-D3(BJ)": 0.12, "rev-vdW-DF2": 0.01, "RPBE": 0.07}, "agreement": "The slab's 3 methods with dispersion span 0.11 eV.", "zero_point_term_to_add_eV": {"r²SCAN+rVV10": -0.02}}, {"quantity": "saddle's energy from the gas", "definition": "The energy of the saddle less that of the reactants apart. It's negative where the saddle lies below the gas's level.", "eV": {"r²SCAN+rVV10": -0.24, "HSE06-D3(BJ)": 0.06, "rev-vdW-DF2": -0.21, "RPBE": 0.22}, "agreement": "The slab's 3 methods with dispersion disagree on the sign, and span 0.30 eV, or 125% of r²SCAN+rVV10's value. RPBE, without dispersion, has the opposite sign to r²SCAN+rVV10.", "zero_point_term_to_add_eV": {"r²SCAN+rVV10": 0.0}}, {"quantity": "reverse barrier", "definition": "The energy of the saddle less that of the path's end.", "eV": {"r²SCAN+rVV10": 4.51, "HSE06-D3(BJ)": 4.43, "rev-vdW-DF2": 4.4, "RPBE": 4.16}, "agreement": "The slab's 3 methods with dispersion span 0.11 eV, or 2% of r²SCAN+rVV10's value.", "zero_point_term_to_add_eV": {"r²SCAN+rVV10": -0.03}}, {"quantity": "largest rise", "definition": "Each method's own largest rise from one state to a later one, between the reactants and the products, among the states that it calculated. In r²SCAN+rVV10 it's from the path's start to the saddle.", "eV": {"r²SCAN+rVV10": 0.05, "HSE06-D3(BJ)": 0.12, "rev-vdW-DF2": 0.01, "RPBE": 0.22}, "agreement": "The slab's 3 methods with dispersion span 0.11 eV.", "zero_point_term_to_add_eV": {"r²SCAN+rVV10": -0.02}}, {"quantity": "adsorption energy", "definition": "The energy of the path's start less that of the reactants apart. It's negative where the gas binds, before it reacts. Only places near the reacting sites were searched.", "eV": {"r²SCAN+rVV10": -0.29, "HSE06-D3(BJ)": -0.06, "rev-vdW-DF2": -0.22, "RPBE": 0.16}, "agreement": "The slab's 3 methods with dispersion agree on the sign, and span 0.23 eV, or 79% of r²SCAN+rVV10's value. RPBE, without dispersion, has the opposite sign to r²SCAN+rVV10.", "zero_point_term_to_add_eV": {"r²SCAN+rVV10": 0.02}}, {"quantity": "reaction energy", "definition": "The energy of the path's end less that of the reactants apart. It's negative where the step releases energy. The product is the minimum in which this path ends, and may not be the lowest.", "eV": {"r²SCAN+rVV10": -4.75, "HSE06-D3(BJ)": -4.37, "rev-vdW-DF2": -4.61, "RPBE": -3.94}, "agreement": "The slab's 3 methods with dispersion agree on the sign, and span 0.38 eV, or 8% of r²SCAN+rVV10's value. RPBE, without dispersion, has the same sign as r²SCAN+rVV10.", "zero_point_term_to_add_eV": {"r²SCAN+rVV10": 0.03}}], "rate_constants": {"about": "log₁₀ of rates in s⁻¹ over one saddle at one site, by harmonic transition-state theory. Each takes its method's energies, and r²SCAN+rVV10's quantum vibrations of the atoms that the zero-point terms cover, with those under 50 cm⁻¹ raised to that. The spread is that of the methods with dispersion. It isn't the whole error, since tunnelling, other paths, anharmonic motion and the other atoms' entropy are left out. None is given where a barrier is too low for the theory, or from a molecule that the method binds by under 3kT. They haven't been checked against measurements, and aren't rates of growth or etching.", "tables": [{"of": "From the gas over the saddle. It's for a free site and an ideal gas at 1 Torr, and holds while adsorbed molecules mostly desorb again. None is given where they would mostly fill the site.", "rates": [{"celsius": 25, "log10_per_second": {"r²SCAN+rVV10": null, "HSE06-D3(BJ)": 1.6, "rev-vdW-DF2": null, "RPBE": -1.1}}, {"celsius": 250, "log10_per_second": {"r²SCAN+rVV10": null, "HSE06-D3(BJ)": 2.3, "rev-vdW-DF2": null, "RPBE": 0.7}}, {"celsius": 600, "log10_per_second": {"r²SCAN+rVV10": 4.6, "HSE06-D3(BJ)": 2.8, "rev-vdW-DF2": 4.4, "RPBE": 1.9}, "spread_in_decades": 1.8}]}, {"of": "Backwards from the path's end over the saddle. ", "rates": [{"celsius": 25, "log10_per_second": {"r²SCAN+rVV10": -62.8, "HSE06-D3(BJ)": -61.5, "rev-vdW-DF2": -60.9, "RPBE": -56.9}, "spread_in_decades": 1.9}, {"celsius": 250, "log10_per_second": {"r²SCAN+rVV10": -30.1, "HSE06-D3(BJ)": -29.3, "rev-vdW-DF2": -29.0, "RPBE": -26.7}, "spread_in_decades": 1.1}, {"celsius": 600, "log10_per_second": {"r²SCAN+rVV10": -12.7, "HSE06-D3(BJ)": -12.2, "rev-vdW-DF2": -12.0, "RPBE": -10.6}, "spread_in_decades": 0.7}]}]}, "notes": ["In the potential, 10 of the 10 paths that were found reached the product with no saddle."], "states": {"about": "All of these are r²SCAN+rVV10's, unless a key names another method. An atom's number is its place in the cell, and a bonded neighbour is any atom within about 1.3 times the sum of the covalent radii, which at a saddle can be a mere contact. Energies count from the surface before the step, with any arriving gas far away. An imaginary wavenumber is from DFT's curvature along a direction that the optimiser's model gave, so its size is roughly a lower limit. A slab's gap and edges are those of the whole thin slab at its k-points, surface states and underside included, so they aren't the material's own. Those points omit Γ, so they can overstate even the slab's gap, and serve only to compare states. Where a molecule has no bound empty level, its LUMO is a state of its box. The dipole is the whole cell's, and is positive where its positive end is on top. Bader's charges are left out where their basins were doubtful, and on a slab with covalent bonds between like atoms, where their signs can mislead. Hirshfeld's are on another scale, and are usually several times smaller. ", "in_order": [{"state": "the surface before the step", "is": "a minimum", "lengths_Å": {"Si49–Ge41": 2.39}, "bonded_neighbours_Å": {"Ge41": "Si49 2.39, Ge56 2.44, Ge33 2.44, Ge36 2.45", "Si49": "F73 1.59, Si42 2.35, Ge41 2.39, Ge52 2.47"}, "hirshfeld_charges_e": {"Ge41": -0.01, "Si49": 0.22}, "gap_eV": {"r²SCAN+rVV10": 1.41, "HSE06-D3(BJ)": 1.82}, "band_edges_from_the_vacuum_eV": {"r²SCAN+rVV10": {"highest_filled": -7.05, "lowest_empty": -5.64}, "HSE06-D3(BJ)": {"highest_filled": -7.36, "lowest_empty": -5.54}}, "dipole_e_Å": -1.4}, {"state": "the arriving gas", "is": "a molecule of F₂", "lengths_Å": {"F81–F82": 1.4}, "bonded_neighbours_Å": {"F81": "F82 1.40", "F82": "F81 1.40"}, "hirshfeld_charges_e": {"F81": 0.0, "F82": 0.0}, "homo_lumo_gap_eV": {"r²SCAN+rVV10": 4.66, "HSE06-D3(BJ)": 7.13}}, {"state": "the path's start", "is": "a minimum", "energy_eV": -0.29, "lengths_Å": {"F81–F82": 1.42, "Si49–F81": 3.85, "Ge41–F82": 3.3, "Si49–Ge41": 2.39}, "bonded_neighbours_Å": {"Ge41": "Si49 2.39, Ge56 2.44, Ge33 2.45, Ge36 2.45", "Si49": "F73 1.59, Si42 2.36, Ge41 2.39, Ge52 2.47", "F81": "F82 1.42", "F82": "F81 1.42"}, "hirshfeld_charges_e": {"Ge41": -0.02, "Si49": 0.21, "F81": 0.02, "F82": 0.02}, "gap_eV": {"r²SCAN+rVV10": 0.95, "HSE06-D3(BJ)": 1.82}, "dipole_e_Å": -1.4}, {"state": "the saddle", "is": "a saddle", "energy_eV": -0.24, "lengths_Å": {"F81–F82": 1.45, "Si49–F81": 3.72, "Ge41–F82": 3.23, "Si49–Ge41": 2.39}, "bonded_neighbours_Å": {"Ge41": "Si49 2.39, Ge33 2.45, Ge56 2.45, Ge36 2.45", "Si49": "F73 1.59, Si42 2.36, Ge41 2.39, Ge52 2.47", "F81": "F82 1.45", "F82": "F81 1.45"}, "hirshfeld_charges_e": {"Ge41": -0.02, "Si49": 0.21, "F81": 0.01, "F82": 0.01}, "gap_eV": {"r²SCAN+rVV10": 0.43, "HSE06-D3(BJ)": 1.37}, "dipole_e_Å": -1.42}, {"state": "the path's end", "is": "a minimum", "energy_eV": -4.75, "lengths_Å": {"F81–F82": 2.63, "Si49–F81": 4.77, "Ge41–F82": 1.85, "Si49–Ge41": 2.4}, "bonded_neighbours_Å": {"Ge41": "F82 1.85, Si49 2.40, Ge56 2.43, Ge33 2.45, Ge36 2.76", "Si49": "F73 1.60, Si42 2.36, Ge41 2.40, Ge52 2.47", "F81": "Ge54 1.86, Ge46 1.97", "F82": "Ge41 1.85"}, "hirshfeld_charges_e": {"Ge41": 0.11, "Si49": 0.21, "F81": -0.13, "F82": -0.27}, "gap_eV": {"r²SCAN+rVV10": 1.26, "HSE06-D3(BJ)": 1.62}, "dipole_e_Å": -1.43, "other_bonds_since_the_reactants": "Ge46–F81 and Ge54–F81 formed, and Ge46–Ge54 parted"}]}, "structures": {"about": "Positions in Å of the reacting groups and the atoms that hold them, with the vacuum along +z. The minima and saddles are r²SCAN+rVV10's. The slab is periodic in its plane, so two bonded atoms may be printed a cell apart.", "the path's start": "Ge33 2.73 5.49 12.61; Ge36 5.53 2.78 12.41; Ge41 4.21 4.11 13.99; Si42 6.96 6.85 13.85; Ge46 1.31 6.95 13.97; Si49 6.05 5.11 15.14; Ge52 7.77 3.34 15.13; Ge54 2.26 8.91 15.07; Ge56 3.27 2.15 15.10; F73 5.71 5.54 16.64; F81 2.79 6.26 16.85; F82 2.73 4.84 16.85", "the saddle": "Ge33 2.72 5.49 12.63; Ge36 5.53 2.78 12.41; Ge41 4.20 4.10 14.00; Si42 6.95 6.85 13.85; Ge46 1.31 6.95 13.99; Si49 6.04 5.10 15.14; Ge52 7.76 3.33 15.13; Ge54 2.26 8.93 15.09; Ge56 3.28 2.12 15.11; F73 5.71 5.54 16.64; F81 2.65 6.07 16.34; F82 2.66 4.69 16.77", "the path's end": "Ge33 2.78 5.40 12.57; Ge36 5.40 2.95 12.54; Ge41 3.93 4.31 14.45; Si42 6.94 6.82 13.86; Ge46 1.11 6.68 13.79; Si49 6.05 5.12 15.24; Ge52 7.70 3.30 15.14; Ge54 2.38 9.45 15.37; Ge56 3.25 2.10 15.19; F73 5.96 5.64 16.74; F81 1.99 7.63 15.28; F82 2.74 5.13 15.60"}, "notes_on_the_results": {"doubts": ["By the path's end, Ge46–Ge54 parted too. The search didn't ask for that, and the energies include it."]}, "run_times": ["r²SCAN+rVV10 relaxation in VASP, with the learned potential PET-MAD choosing the steps (80 atoms): 667 s on 16 vCPUs (AMD EPYC).", "r²SCAN+rVV10 single point in VASP, after a rough start in RPBE, 10 runs (80 to 82 atoms): 246 to 1,017 s each on 32 vCPUs (AMD EPYC).", "search for the step's paths with the learned potential PET-MAD and D3(BJ), 2 runs (82 atoms): 1,114 to 3,307 s each on 16 vCPUs (AMD EPYC).", "starts for a second search with the learned potential PET-MAD and D3(BJ), 2 runs (82 atoms): 213 to 259 s each on 8 vCPUs (AMD EPYC).", "searches for saddles and their ends with a learned potential, and not DFT, 2 runs (82 atoms): 32 to 197 s each on one shared H100.", "search for the lowest product with the learned potential PET-MAD and D3(BJ) (82 atoms): 189 s on 16 vCPUs (AMD EPYC).", "r²SCAN+rVV10 relaxation in VASP, with the learned potential PET-MAD choosing the steps, 6 runs (80 to 82 atoms): 502 to 1,011 s each on 32 vCPUs (AMD EPYC, Intel Xeon).", "r²SCAN+rVV10 relaxation of a molecule in VASP, with the learned potential PET-MAD choosing the steps (2 atoms): 123 s on 8 vCPUs (AMD EPYC).", "r²SCAN+rVV10 single point of a molecule in VASP, after a rough start in RPBE (2 atoms): 95 s on 8 vCPUs (AMD EPYC).", "rev-vdW-DF2 single point of a molecule in VASP, after a rough start in RPBE (2 atoms): 82 s on 8 vCPUs (AMD EPYC).", "RPBE single point of a molecule in VASP, after a rough start in RPBE (2 atoms): 48 s on 8 vCPUs (AMD EPYC).", "HSE06-D3(BJ) single point of a molecule in VASP, after a rough start in RPBE (2 atoms): 30 s on 8 vCPUs (AMD EPYC).", "rev-vdW-DF2 single point in VASP, after a rough start in RPBE, 5 runs (80 to 82 atoms): 251 to 3,162 s each on 16 vCPUs (AMD EPYC).", "RPBE single point in VASP, after a rough start in RPBE, 5 runs (80 to 82 atoms): 193 to 1,192 s each on 16 vCPUs (AMD EPYC).", "HSE06-D3(BJ) single point in VASP, after a rough start in RPBE, 5 runs (80 to 82 atoms): 735 to 2,278 s each on 32 vCPUs (AMD EPYC, Intel Xeon).", "r²SCAN+rVV10 force constants by finite differences in VASP, 5 runs (80 to 82 atoms): 4,283 to 6,832 s each on 32 vCPUs (AMD EPYC).", "r²SCAN+rVV10 force constants by finite differences in VASP (2 atoms): 323 s on 8 vCPUs (AMD EPYC).", "r²SCAN+rVV10 search for saddles and their ends in VASP, with the learned potential PET-MAD choosing the steps (82 atoms): 40,836 s on 32 vCPUs (AMD EPYC).", "search for open lines to the bond with the learned potential PET-MAD and D3(BJ) (82 atoms): 448 s on 16 vCPUs (AMD EPYC).", "search for an intact product with the learned potential PET-MAD and D3(BJ) (82 atoms): 259 s on 16 vCPUs (AMD EPYC)."]}